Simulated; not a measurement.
{"formula": "YGa2BO6", "space_group": "C2/c", "property": "Seebeck coefficient against doping and temperature", "of": {"carriers": "holes"}, "method": {"name": "Boltzmann equation at a constant relaxation time, on r²SCAN's bands with spin–orbit coupling", "program": "The DFT code and BoltzTraP2 26.3.1", "known_error": "In our only tests with gaps over 1 eV in r²SCAN, on three oxides and TiCoSb, whose gaps reach 2.2 eV, it fell short of all 14 measured coefficients, typically by a third."}, "notes": ["BoltzTraP2 interpolated the bands from 150 k-points that symmetry leaves distinct, and misses further points near the edges by about 2 meV.", "Each mass is that of one parabolic band with as many holes and the same conductivity or Seebeck coefficient.", "The values without an axis are for grains of all orientations side by side. In so low a symmetry the axes are the conductivity's principal ones, which are found anew at each doping and temperature.", "While one sign of carrier conducts, the coefficient depends on how the relaxation time changes with energy, and not on its length. The second set of values has scattering in proportion to the density of states, which in doped crystals missed measurements by more, nearly always falling short, and sometimes had the wrong sign.", "Doping only moves the Fermi level in the static crystal's bands, which is crude at 10²¹ per cm³. Phonon drag and polarons are left out, and whether the crystal can be so doped or so heated isn't calculated.", "The remaining notes are on the crystal's structure and ground state.", "The gap in r²SCAN is typically 20 to 30% too narrow, by our tests."], "caution": "Some of these results are doubtful; see the notes after them.", "structure": {"cell": {"a": 10.333, "b": 8.498, "c": 5.88, "beta": 117.74}, "sites": [["Y", "4e", 0, 0.1737, 0.25], ["Ga", "8f", 0.1984, 0.433, 0.1473], ["B", "4e", 0, 0.8221, 0.25], ["O", "8f", 0.0859, 0.2636, 0.9843], ["O", "8f", 0.0994, 0.0755, 0.6931], ["O", "8f", 0.1631, 0.4021, 0.4277]], "relaxed_in": "r²SCAN", "starting_structure": "a calculated one from the Alexandria database"}, "values": {"net_doping_per_cm3": [1e+18, 1e+19, 1e+20, 1e+21], "seebeck_coefficient_microvolt_per_K": {"300 K": [647, 450, 262, 124], "600 K": [778, 580, 383, 200], "900 K": [836, 637, 439, 246]}, "seebeck_coefficient_with_scattering_by_density_of_states_microvolt_per_K": {"300 K": [554, 356, 166, 14], "600 K": [675, 476, 280, 98], "900 K": [746, 548, 351, 160]}, "seebeck_coefficient_by_axis_microvolt_per_K": {"best conducting": {"300 K": [641, 444, 255, 114], "600 K": [767, 568, 372, 189], "900 K": [825, 627, 429, 236]}, "second": {"300 K": [653, 456, 268, 130], "600 K": [777, 579, 382, 196], "900 K": [831, 632, 434, 240]}, "third": {"300 K": [658, 461, 275, 145], "600 K": [807, 609, 413, 230], "900 K": [864, 665, 467, 274]}}, "conductivity_over_relaxation_time_1e18_per_ohm_m_s": {"300 K": [0.01, 0.1, 1.0, 7.4], "600 K": [0.0058, 0.058, 0.57, 4.9], "900 K": [0.0039, 0.038, 0.38, 3.5]}, "conductivity_over_relaxation_time_by_axis_1e18_per_ohm_m_s": {"best conducting": {"300 K": [0.017, 0.17, 1.6, 12], "600 K": [0.0088, 0.088, 0.86, 7.2], "900 K": [0.0056, 0.056, 0.55, 5.0]}, "second": {"300 K": [0.009, 0.09, 0.86, 6.6], "600 K": [0.0052, 0.052, 0.51, 4.4], "900 K": [0.0034, 0.034, 0.34, 3.1]}, "third": {"300 K": [0.0051, 0.051, 0.5, 4.0], "600 K": [0.0034, 0.034, 0.34, 3.1], "900 K": [0.0026, 0.026, 0.26, 2.5]}}, "fermi_level_below_the_valence_band_top_eV": {"300 K": [-0.13, -0.07, 0.0, 0.08], "600 K": [-0.34, -0.22, -0.1, 0.03], "900 K": [-0.58, -0.4, -0.22, -0.04]}, "conductivity_mass_in_electron_masses": {"300 K": [2.7, 2.7, 2.8, 3.8], "600 K": [4.9, 4.9, 5.0, 5.8], "900 K": [7.3, 7.3, 7.4, 8.0]}, "seebeck_mass_in_electron_masses": {"300 K": [3.3, 3.3, 3.5, 4.7], "600 K": [4.5, 4.5, 4.6, 4.8], "900 K": [4.7, 4.7, 4.7, 4.7]}, "highest_power_factor_over_relaxation_time_1e10_W_per_m_K2_s": {"300 K": 11, "600 K": 19, "900 K": 21}, "doping_at_that_power_factor_per_cm3": {"300 K": 1e+21, "600 K": 1e+21, "900 K": 1e+21}, "seebeck_coefficient_at_that_power_factor_microvolt_per_K": {"300 K": 124, "600 K": 200, "900 K": 246}, "gap_of_these_bands_eV": 4.19}, "ground_state": {"method": "r²SCAN", "program": "dft", "energy_above_hull_meV_per_atom": 83, "magnetic_order": "none"}, "notes_on_the_results": {"notes": ["The bands have a gap of 4.19 eV, against a gap of 4.19 eV without spin–orbit coupling.", "Within 0.3 eV of their top, the valence bands have maxima at the zone-boundary point k = (1, 0, 0) (one valley), at Γ (one valley, 0.06 eV lower), at the zone-boundary point k = (1, 0, 0) (one valley, 0.11 eV lower), at the zone-boundary point k = (0, 0, 0.5) (one valley, 0.14 eV lower) and further off at other points. Here k is in the reciprocal axes of the conventional cell. Valleys with a barrier of under 15 meV between them count as one.", "The highest power factor is sought among the dopings of 10¹⁷ to 10²¹ per cm³ that give the coefficient the carriers' own sign, and leave the Fermi level within 0.5 eV of the gap. At 300, 600 and 900 K it is still rising at one of those limits."]}, "run_times": {"this_property": ["r²SCAN+SOC single point with band energies, 3 runs (20 atoms, 45 k-points): from 25 s (bands at 35 k-points) to 43 s (bands at 95 k-points) on 16 vCPUs (Intel Xeon), summing to 1.7 min.", "BoltzTraP2, band interpolation and Boltzmann transport (20 atoms, 13 bands, 150 irreducible k-points): 5 s on 4 vCPUs (AMD EPYC).", "BoltzTraP2, band interpolation and search for valleys (20 atoms, 13 bands, 150 irreducible k-points): 2 s on 4 vCPUs (AMD EPYC).", "Together these used 27 vCPU-minutes."]}}